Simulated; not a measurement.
{"series": "Short-range repulsion between In and another atom", "what_changes": "the other atom's element", "about": "These values are gathered from the members' own records, and the series may have further members that aren't given here. A pair of members is compared in the methods that have both. The methods disagree on it if two put it in opposite orders, each by more than any stated margin, and it's otherwise too close to tell if one is within that margin. Signs are counted likewise. A percentage is null where the mean size is within the margin. Agreement between methods doesn't show that they're right.", "quantities": [{"quantity": "the closest approach at 10 eV, in Å", "methods_and_checks": [{"for": ["H", "He", "Li", "Be", "B", "C", "N", "O", "F", "Ne", "Na", "Mg", "Al", "Si", "P", "S", "Ar", "K", "Ca", "Sc", "Ti", "V", "Cr", "Mn", "Fe", "Co", "Ni", "Cu", "Zn", "Ga", "Ge", "As", "Se", "Br", "Kr", "Rb", "Sr", "Y", "Zr", "Nb", "Mo", "Ru", "Rh", "Pd", "Ag", "Cd", "In", "Sn", "Sb", "Te", "I", "Xe", "Cs", "Ba", "La", "Lu", "Hf", "Ta", "W", "Re", "Os", "Ir", "Pt", "Au", "Hg", "Tl", "Pb", "Bi"], "about": "All-electron calculations in PySCF, spin-unrestricted, with scalar relativity (spin-free X2C), Gaussian nuclei, density fitting and no spin–orbit coupling. The basis is Dyall's uncontracted all-electron triple-zeta one, to which we added even-tempered diffuse functions, and d and f functions in its gaps. It has no counterpoise correction. Of the functionals, r²SCAN is the main one, and only ωB97M-V has a term for dispersion. At each distance r²SCAN searched the spins and the numbers of filled σ, π, δ and φ orbitals, in the like double-zeta basis, with real orbitals and the symmetry C2v. It moved one electron at a time, tried the neighbouring distances' configurations and orbitals, and tried opposite spins on the two atoms. The other methods ranked up to twelve of its configurations within 2 eV of its lowest, in that basis. Its own lowest few and each of theirs were then run in the triple-zeta basis, where each method gives its lowest. They all start from r²SCAN's orbitals, so they can miss a state that it puts higher or lacks, as where Hartree–Fock would part the two spins further, or slide into another of the same symmetry. No solution's stability was tested, so one may be a saddle point, and too high. For each free atom, up to eight within 2 eV were run in every method. A d-block atom was also run from every high-spin filling of its s and d orbitals, and of their hybrids. Under about 100 eV, Hartree–Fock then made a like search of its own for the pair, and gives the lower of its two results. MP2 and CCSD(T) weren't run on that search's states. The turning point of a head-on collision with that energy in the centre-of-mass frame, by interpolating each method's energies. MP2 and CCSD(T) freeze the inner shells of heavy pairs. Hartree–Fock has no correlation, so it's also tallied apart. Pairs of noble gases missed our check against 26 curves of 14 pairs, which were fitted to the scattering of fast beams between 1954 and 1974, and mostly come from one review (Leonas, Sov. Phys. Usp. 15, 266 (1973)). At the middles of those curves, from 0.4 to 78 eV, r²SCAN's closest approach is off by a mean 5.4% (the mark was 5%, the signed mean is +3.7% and the worst 13%), CCSD(T)'s by 5.4% and the ZBL formula's by 9.7%. In its changes between pairs, of a mean 0.61 Å, r²SCAN is off by 21% (the mark was a third), with the right sign in 219 of the 222 over 0.1 Å. Other pairs are unchecked."}, {"for": ["Tc"], "about": "All-electron calculations in PySCF, spin-unrestricted, with scalar relativity (spin-free X2C), Gaussian nuclei, density fitting and no spin–orbit coupling. The basis is Dyall's uncontracted all-electron triple-zeta one, to which we added even-tempered diffuse functions, and d and f functions in its gaps. It has no counterpoise correction. Of the functionals, r²SCAN is the main one, and only ωB97M-V has a term for dispersion. At each distance r²SCAN searched the spins and the numbers of filled σ, π, δ and φ orbitals, in the like double-zeta basis, with real orbitals and the symmetry C2v. It moved one electron at a time, tried the neighbouring distances' configurations and orbitals, and tried opposite spins on the two atoms. The other methods ranked up to twelve of its configurations within 2 eV of its lowest, in that basis. Its own lowest few and each of theirs were then run in the triple-zeta basis, where each method gives its lowest. They all start from r²SCAN's orbitals, so they can miss a state that it puts higher or lacks, as where Hartree–Fock would part the two spins further, or slide into another of the same symmetry. No solution's stability was tested, so one may be a saddle point, and too high. For each free atom, up to eight within 2 eV were run in every method. A d-block atom was also run from every high-spin filling of its s and d orbitals, and of their hybrids. Under about 100 eV, Hartree–Fock then made a like search of its own for the pair, and gives the lower of its two results. MP2 and CCSD(T) weren't run on that search's states. Since r²SCAN doesn't keep Tc's d⁵s², every method, with MP2 and CCSD(T), was also run under about 15 eV from the free atoms' Hartree–Fock orbitals, with Tc in that state and any spins opposed, and gives its lowest result. The turning point of a head-on collision with that energy in the centre-of-mass frame, by interpolating each method's energies. MP2 and CCSD(T) freeze the inner shells of heavy pairs. Hartree–Fock has no correlation, so it's also tallied apart. Pairs of noble gases missed our check against 26 curves of 14 pairs, which were fitted to the scattering of fast beams between 1954 and 1974, and mostly come from one review (Leonas, Sov. Phys. Usp. 15, 266 (1973)). At the middles of those curves, from 0.4 to 78 eV, r²SCAN's closest approach is off by a mean 5.4% (the mark was 5%, the signed mean is +3.7% and the worst 13%), CCSD(T)'s by 5.4% and the ZBL formula's by 9.7%. In its changes between pairs, of a mean 0.61 Å, r²SCAN is off by 21% (the mark was a third), with the right sign in 219 of the 222 over 0.1 Å. Other pairs are unchecked."}], "members": [{"member": "H", "r²SCAN": 0.971, "LDA": 0.96, "PBE0": 0.973, "ωB97M-V": 0.97, "Hartree–Fock": 0.995, "MP2": 0.969, "CCSD(T)": 0.968}, {"member": "He", "r²SCAN": 1.2, "LDA": 1.184, "PBE0": 1.201, "ωB97M-V": 1.202, "Hartree–Fock": 1.212, "MP2": 1.201, "CCSD(T)": 1.201}, {"member": "Li", "r²SCAN": 1.308, "LDA": 1.291, "PBE0": 1.313, "ωB97M-V": 1.312, "Hartree–Fock": 1.337, "MP2": 1.315, "CCSD(T)": 1.314}, {"member": "Be", "r²SCAN": 1.361, "LDA": 1.349, "PBE0": 1.371, "ωB97M-V": 1.385, "Hartree–Fock": 1.396, "MP2": 1.367, "CCSD(T)": 1.382}, {"member": "B", "r²SCAN": 1.342, "LDA": 1.32, "PBE0": 1.348, "ωB97M-V": 1.354, "Hartree–Fock": 1.393, "MP2": 1.343, "CCSD(T)": 1.353}, {"member": "C", "r²SCAN": 1.327, "LDA": 1.299, "PBE0": 1.331, "ωB97M-V": 1.336, "Hartree–Fock": 1.391, "MP2": 1.328, "CCSD(T)": 1.334}, {"member": "N", "r²SCAN": 1.324, "LDA": 1.292, "PBE0": 1.327, "ωB97M-V": 1.329, "Hartree–Fock": 1.41, "MP2": 1.317, "CCSD(T)": 1.327}, {"member": "O", "r²SCAN": 1.304, "LDA": 1.28, "PBE0": 1.307, "ωB97M-V": 1.309, "Hartree–Fock": 1.357, "MP2": 1.3, "CCSD(T)": 1.309}, {"member": "F", "r²SCAN": 1.321, "LDA": 1.301, "PBE0": 1.321, "ωB97M-V": 1.322, "Hartree–Fock": 1.347, "MP2": 1.316, "CCSD(T)": 1.321}, {"member": "Ne", "r²SCAN": 1.483, "LDA": 1.467, "PBE0": 1.486, "ωB97M-V": 1.487, "Hartree–Fock": 1.494, "MP2": 1.487, "CCSD(T)": 1.487}, {"member": "Na", "r²SCAN": 1.553, "LDA": 1.539, "PBE0": 1.561, "ωB97M-V": 1.561, "Hartree–Fock": 1.581, "MP2": 1.56, "CCSD(T)": 1.56}, {"member": "Mg", "r²SCAN": 1.604, "LDA": 1.595, "PBE0": 1.617, "ωB97M-V": 1.63, "Hartree–Fock": 1.635, "MP2": 1.608, "CCSD(T)": 1.621}, {"member": "Al", "r²SCAN": 1.578, "LDA": 1.558, "PBE0": 1.586, "ωB97M-V": 1.59, "Hartree–Fock": 1.624, "MP2": 1.581, "CCSD(T)": 1.587}, {"member": "Si", "r²SCAN": 1.561, "LDA": 1.536, "PBE0": 1.567, "ωB97M-V": 1.569, "Hartree–Fock": 1.622, "MP2": 1.558, "CCSD(T)": 1.568}, {"member": "P", "r²SCAN": 1.55, "LDA": 1.519, "PBE0": 1.553, "ωB97M-V": 1.552, "Hartree–Fock": 1.621, "MP2": 1.541, "CCSD(T)": 1.554}, {"member": "S", "r²SCAN": 1.532, "LDA": 1.51, "PBE0": 1.535, "ωB97M-V": 1.536, "Hartree–Fock": 1.578, "MP2": 1.529, "CCSD(T)": 1.539}, {"member": "Ar", "r²SCAN": 1.721, "LDA": 1.696, "PBE0": 1.724, "ωB97M-V": 1.727, "Hartree–Fock": 1.754, "MP2": 1.724, "CCSD(T)": 1.729}, {"member": "K", "r²SCAN": 1.744, "LDA": 1.721, "PBE0": 1.753, "ωB97M-V": 1.756, "Hartree–Fock": 1.799, "MP2": 1.758, "CCSD(T)": 1.763}, {"member": "Ca", "r²SCAN": 1.742, "LDA": 1.72, "PBE0": 1.757, "ωB97M-V": 1.772, "Hartree–Fock": 1.81, "MP2": 1.769, "CCSD(T)": 1.78}, {"member": "Sc", "r²SCAN": 1.7, "LDA": 1.666, "PBE0": 1.712, "ωB97M-V": 1.722, "Hartree–Fock": 1.781, "MP2": 1.701, "CCSD(T)": 1.724}, {"member": "Ti", "r²SCAN": 1.681, "LDA": 1.642, "PBE0": 1.69, "ωB97M-V": 1.705, "Hartree–Fock": 1.759, "MP2": 1.701, "CCSD(T)": 1.706}, {"member": "V", "r²SCAN": 1.664, "LDA": 1.63, "PBE0": 1.673, "ωB97M-V": 1.68, "Hartree–Fock": 1.741, "MP2": 1.665, "CCSD(T)": 1.679}, {"member": "Cr", "r²SCAN": 1.669, "LDA": 1.636, "PBE0": 1.679, "ωB97M-V": 1.68, "Hartree–Fock": 1.725, "MP2": 1.677, "CCSD(T)": 1.676}, {"member": "Mn", "r²SCAN": 1.644, "LDA": 1.614, "PBE0": 1.664, "ωB97M-V": 1.678, "Hartree–Fock": 1.737, "MP2": 1.691, "CCSD(T)": 1.679}, {"member": "Fe", "r²SCAN": 1.613, "LDA": 1.582, "PBE0": 1.633, "ωB97M-V": 1.643, "Hartree–Fock": 1.714, "MP2": 1.624, "CCSD(T)": 1.645}, {"member": "Co", "r²SCAN": 1.591, "LDA": 1.554, "PBE0": 1.61, "ωB97M-V": 1.619, "Hartree–Fock": 1.704, "MP2": 1.583, "CCSD(T)": 1.616}, {"member": "Ni", "r²SCAN": 1.565, "LDA": 1.533, "PBE0": 1.58, "ωB97M-V": 1.587, "Hartree–Fock": 1.677, "MP2": 1.536, "CCSD(T)": 1.576}, {"member": "Cu", "r²SCAN": 1.579, "LDA": 1.559, "PBE0": 1.59, "ωB97M-V": 1.593, "Hartree–Fock": 1.63, "MP2": 1.58, "CCSD(T)": 1.585}, {"member": "Zn", "r²SCAN": 1.641, "LDA": 1.623, "PBE0": 1.652, "ωB97M-V": 1.657, "Hartree–Fock": 1.677, "MP2": 1.642, "CCSD(T)": 1.651}, {"member": "Ga", "r²SCAN": 1.621, "LDA": 1.603, "PBE0": 1.631, "ωB97M-V": 1.638, "Hartree–Fock": 1.669, "MP2": 1.621, "CCSD(T)": 1.631}, {"member": "Ge", "r²SCAN": 1.622, "LDA": 1.597, "PBE0": 1.63, "ωB97M-V": 1.634, "Hartree–Fock": 1.683, "MP2": 1.619, "CCSD(T)": 1.628}, {"member": "As", "r²SCAN": 1.624, "LDA": 1.594, "PBE0": 1.629, "ωB97M-V": 1.632, "Hartree–Fock": 1.697, "MP2": 1.617, "CCSD(T)": 1.628}, {"member": "Se", "r²SCAN": 1.618, "LDA": 1.595, "PBE0": 1.621, "ωB97M-V": 1.625, "Hartree–Fock": 1.661, "MP2": 1.621, "CCSD(T)": 1.629}, {"member": "Br", "r²SCAN": 1.651, "LDA": 1.629, "PBE0": 1.652, "ωB97M-V": 1.654, "Hartree–Fock": 1.685, "MP2": 1.649, "CCSD(T)": 1.657}, {"member": "Kr", "r²SCAN": 1.82, "LDA": 1.793, "PBE0": 1.822, "ωB97M-V": 1.825, "Hartree–Fock": 1.856, "MP2": 1.823, "CCSD(T)": 1.829}, {"member": "Rb", "r²SCAN": 1.842, "LDA": 1.819, "PBE0": 1.849, "ωB97M-V": 1.852, "Hartree–Fock": 1.896, "MP2": 1.853, "CCSD(T)": 1.861}, {"member": "Sr", "r²SCAN": 1.85, "LDA": 1.831, "PBE0": 1.862, "ωB97M-V": 1.877, "Hartree–Fock": 1.908, "MP2": 1.871, "CCSD(T)": 1.882}, {"member": "Y", "r²SCAN": 1.809, "LDA": 1.778, "PBE0": 1.814, "ωB97M-V": 1.822, "Hartree–Fock": 1.876, "MP2": 1.81, "CCSD(T)": 1.827}, {"member": "Zr", "r²SCAN": 1.786, "LDA": 1.743, "PBE0": 1.784, "ωB97M-V": 1.791, "Hartree–Fock": 1.853, "MP2": 1.785, "CCSD(T)": 1.795}, {"member": "Nb", "r²SCAN": 1.772, "LDA": 1.732, "PBE0": 1.776, "ωB97M-V": 1.776, "Hartree–Fock": 1.836, "MP2": 1.772, "CCSD(T)": 1.772}, {"member": "Mo", "r²SCAN": 1.771, "LDA": 1.729, "PBE0": 1.774, "ωB97M-V": 1.773, "Hartree–Fock": 1.851, "MP2": 1.777, "CCSD(T)": 1.773}, {"member": "Tc", "r²SCAN": 1.731, "LDA": 1.7, "PBE0": 1.736, "ωB97M-V": 1.747, "Hartree–Fock": 1.816, "MP2": 1.74, "CCSD(T)": 1.748}, {"member": "Ru", "r²SCAN": 1.711, "LDA": 1.673, "PBE0": 1.717, "ωB97M-V": 1.713, "Hartree–Fock": 1.792, "MP2": 1.691, "CCSD(T)": 1.712}, {"member": "Rh", "r²SCAN": 1.682, "LDA": 1.647, "PBE0": 1.687, "ωB97M-V": 1.686, "Hartree–Fock": 1.769, "MP2": 1.66, "CCSD(T)": 1.683}, {"member": "Pd", "r²SCAN": 1.682, "LDA": 1.664, "PBE0": 1.693, "ωB97M-V": 1.704, "Hartree–Fock": 1.736, "MP2": 1.681, "CCSD(T)": 1.692}, {"member": "Ag", "r²SCAN": 1.724, "LDA": 1.699, "PBE0": 1.731, "ωB97M-V": 1.736, "Hartree–Fock": 1.772, "MP2": 1.715, "CCSD(T)": 1.726}, {"member": "Cd", "r²SCAN": 1.779, "LDA": 1.759, "PBE0": 1.788, "ωB97M-V": 1.793, "Hartree–Fock": 1.817, "MP2": 1.776, "CCSD(T)": 1.787}, {"member": "In", "r²SCAN": 1.758, "LDA": 1.738, "PBE0": 1.767, "ωB97M-V": 1.773, "Hartree–Fock": 1.805, "MP2": 1.753, "CCSD(T)": 1.766}, {"member": "Sn", "r²SCAN": 1.757, "LDA": 1.731, "PBE0": 1.763, "ωB97M-V": 1.768, "Hartree–Fock": 1.815, "MP2": 1.75, "CCSD(T)": 1.762}, {"member": "Sb", "r²SCAN": 1.759, "LDA": 1.725, "PBE0": 1.762, "ωB97M-V": 1.765, "Hartree–Fock": 1.827, "MP2": 1.748, "CCSD(T)": 1.761}, {"member": "Te", "r²SCAN": 1.753, "LDA": 1.727, "PBE0": 1.755, "ωB97M-V": 1.758, "Hartree–Fock": 1.796, "MP2": 1.745, "CCSD(T)": 1.757}, {"member": "I", "r²SCAN": 1.787, "LDA": 1.76, "PBE0": 1.787, "ωB97M-V": 1.789, "Hartree–Fock": 1.824, "MP2": 1.776, "CCSD(T)": 1.788}, {"member": "Xe", "r²SCAN": 1.943, "LDA": 1.913, "PBE0": 1.944, "ωB97M-V": 1.948, "Hartree–Fock": 1.986, "MP2": 1.947, "CCSD(T)": 1.955}, {"member": "Cs", "r²SCAN": 1.94, "LDA": 1.916, "PBE0": 1.947, "ωB97M-V": 1.951, "Hartree–Fock": 2.003, "MP2": 1.954, "CCSD(T)": 1.962}, {"member": "Ba", "r²SCAN": 1.922, "LDA": 1.902, "PBE0": 1.933, "ωB97M-V": 1.945, "Hartree–Fock": 1.999, "MP2": 1.946, "CCSD(T)": 1.958}, {"member": "La", "r²SCAN": 1.877, "LDA": 1.843, "PBE0": 1.879, "ωB97M-V": 1.881, "Hartree–Fock": 1.963, "MP2": 1.878, "CCSD(T)": 1.895}, {"member": "Lu", "r²SCAN": 1.806, "LDA": 1.778, "PBE0": 1.815, "ωB97M-V": 1.819, "Hartree–Fock": 1.865, "MP2": 1.803, "CCSD(T)": 1.815}, {"member": "Hf", "r²SCAN": 1.795, "LDA": 1.762, "PBE0": 1.803, "ωB97M-V": 1.808, "Hartree–Fock": 1.865, "MP2": 1.801, "CCSD(T)": 1.807}, {"member": "Ta", "r²SCAN": 1.781, "LDA": 1.75, "PBE0": 1.792, "ωB97M-V": 1.802, "Hartree–Fock": 1.844, "MP2": 1.772, "CCSD(T)": 1.791}, {"member": "W", "r²SCAN": 1.787, "LDA": 1.748, "PBE0": 1.794, "ωB97M-V": 1.796, "Hartree–Fock": 1.862, "MP2": 1.783, "CCSD(T)": 1.792}, {"member": "Re", "r²SCAN": 1.771, "LDA": 1.746, "PBE0": 1.782, "ωB97M-V": 1.798, "Hartree–Fock": 1.853, "MP2": 1.797, "CCSD(T)": 1.799}, {"member": "Os", "r²SCAN": 1.746, "LDA": 1.718, "PBE0": 1.755, "ωB97M-V": 1.766, "Hartree–Fock": 1.826, "MP2": 1.755, "CCSD(T)": 1.765}, {"member": "Ir", "r²SCAN": 1.726, "LDA": 1.694, "PBE0": 1.732, "ωB97M-V": 1.738, "Hartree–Fock": 1.799, "MP2": 1.71, "CCSD(T)": 1.734}, {"member": "Pt", "r²SCAN": 1.708, "LDA": 1.685, "PBE0": 1.715, "ωB97M-V": 1.722, "Hartree–Fock": 1.769, "MP2": 1.698, "CCSD(T)": 1.713}, {"member": "Au", "r²SCAN": 1.74, "LDA": 1.72, "PBE0": 1.748, "ωB97M-V": 1.755, "Hartree–Fock": 1.794, "MP2": 1.734, "CCSD(T)": 1.746}, {"member": "Hg", "r²SCAN": 1.822, "LDA": 1.801, "PBE0": 1.829, "ωB97M-V": 1.833, "Hartree–Fock": 1.862, "MP2": 1.818, "CCSD(T)": 1.83}, {"member": "Tl", "r²SCAN": 1.807, "LDA": 1.785, "PBE0": 1.813, "ωB97M-V": 1.819, "Hartree–Fock": 1.849, "MP2": 1.803, "CCSD(T)": 1.814}, {"member": "Pb", "r²SCAN": 1.81, "LDA": 1.782, "PBE0": 1.814, "ωB97M-V": 1.818, "Hartree–Fock": 1.863, "MP2": 1.802, "CCSD(T)": 1.813}, {"member": "Bi", "r²SCAN": 1.815, "LDA": 1.779, "PBE0": 1.816, "ωB97M-V": 1.819, "Hartree–Fock": 1.883, "MP2": 1.801, "CCSD(T)": 1.815}], "agreement": {"margin": 0.005, "all methods but Hartree–Fock": {"on_each_member's_sign": {"agree": 69, "disagree": 0}, "on_each_pair's_order": {"agree": 2194, "disagree": 51, "too_close_to_tell": 101}}, "all methods": {"on_each_member's_sign": {"agree": 69, "disagree": 0}, "on_each_pair's_order": {"agree": 2122, "disagree": 115, "too_close_to_tell": 109}}, "LDA against r²SCAN": {"on_each_member's_sign": {"agree": 69, "disagree": 0}, "on_each_pair's_order": {"agree": 2256, "disagree": 7, "too_close_to_tell": 83}, "mean_difference": -0.0263, "mean_absolute_difference_as_percent_of_the_mean_size": 1.6, "mean_absolute_difference_in_changes_between_members_as_percent_of_their_mean_size": 4.5}, "PBE0 against r²SCAN": {"on_each_member's_sign": {"agree": 69, "disagree": 0}, "on_each_pair's_order": {"agree": 2274, "disagree": 1, "too_close_to_tell": 71}, "mean_difference": 0.00691, "mean_absolute_difference_as_percent_of_the_mean_size": 0.4, "mean_absolute_difference_in_changes_between_members_as_percent_of_their_mean_size": 2.7}, "ωB97M-V against r²SCAN": {"on_each_member's_sign": {"agree": 69, "disagree": 0}, "on_each_pair's_order": {"agree": 2251, "disagree": 11, "too_close_to_tell": 84}, "mean_difference": 0.0121, "mean_absolute_difference_as_percent_of_the_mean_size": 0.7, "mean_absolute_difference_in_changes_between_members_as_percent_of_their_mean_size": 4.8}, "MP2 against r²SCAN": {"on_each_member's_sign": {"agree": 69, "disagree": 0}, "on_each_pair's_order": {"agree": 2230, "disagree": 26, "too_close_to_tell": 90}, "mean_difference": 0.000696, "mean_absolute_difference_as_percent_of_the_mean_size": 0.5, "mean_absolute_difference_in_changes_between_members_as_percent_of_their_mean_size": 6.4}, "CCSD(T) against r²SCAN": {"on_each_member's_sign": {"agree": 69, "disagree": 0}, "on_each_pair's_order": {"agree": 2250, "disagree": 19, "too_close_to_tell": 77}, "mean_difference": 0.0109, "mean_absolute_difference_as_percent_of_the_mean_size": 0.7, "mean_absolute_difference_in_changes_between_members_as_percent_of_their_mean_size": 5.3}, "Hartree–Fock against r²SCAN": {"on_each_member's_sign": {"agree": 69, "disagree": 0}, "on_each_pair's_order": {"agree": 2183, "disagree": 62, "too_close_to_tell": 101}, "mean_difference": 0.0587, "mean_absolute_difference_as_percent_of_the_mean_size": 3.5, "mean_absolute_difference_in_changes_between_members_as_percent_of_their_mean_size": 12.7}}}, {"quantity": "the closest approach at 100 eV, in Å", "methods_and_checks": [{"for": ["H", "He", "Li", "Be", "B", "C", "N", "O", "F", "Ne", "Na", "Mg", "Al", "Si", "P", "S", "Ar", "K", "Ca", "Sc", "Ti", "V", "Cr", "Mn", "Fe", "Co", "Ni", "Cu", "Zn", "Ga", "Ge", "As", "Se", "Br", "Kr", "Rb", "Sr", "Y", "Zr", "Nb", "Mo", "Ru", "Rh", "Pd", "Ag", "Cd", "In", "Sn", "Sb", "Te", "I", "Xe", "Cs", "Ba", "La", "Lu", "Hf", "Ta", "W", "Re", "Os", "Ir", "Pt", "Au", "Hg", "Tl", "Pb", "Bi"], "about": "All-electron calculations in PySCF, spin-unrestricted, with scalar relativity (spin-free X2C), Gaussian nuclei, density fitting and no spin–orbit coupling. The basis is Dyall's uncontracted all-electron triple-zeta one, to which we added even-tempered diffuse functions, and d and f functions in its gaps. It has no counterpoise correction. Of the functionals, r²SCAN is the main one, and only ωB97M-V has a term for dispersion. At each distance r²SCAN searched the spins and the numbers of filled σ, π, δ and φ orbitals, in the like double-zeta basis, with real orbitals and the symmetry C2v. It moved one electron at a time, tried the neighbouring distances' configurations and orbitals, and tried opposite spins on the two atoms. The other methods ranked up to twelve of its configurations within 2 eV of its lowest, in that basis. Its own lowest few and each of theirs were then run in the triple-zeta basis, where each method gives its lowest. They all start from r²SCAN's orbitals, so they can miss a state that it puts higher or lacks, as where Hartree–Fock would part the two spins further, or slide into another of the same symmetry. No solution's stability was tested, so one may be a saddle point, and too high. For each free atom, up to eight within 2 eV were run in every method. A d-block atom was also run from every high-spin filling of its s and d orbitals, and of their hybrids. Under about 100 eV, Hartree–Fock then made a like search of its own for the pair, and gives the lower of its two results. MP2 and CCSD(T) weren't run on that search's states. The turning point of a head-on collision with that energy in the centre-of-mass frame, by interpolating each method's energies. MP2 and CCSD(T) freeze the inner shells of heavy pairs. Hartree–Fock has no correlation, so it's also tallied apart. Pairs of noble gases missed our check against 26 curves of 14 pairs, which were fitted to the scattering of fast beams between 1954 and 1974, and mostly come from one review (Leonas, Sov. Phys. Usp. 15, 266 (1973)). At the middles of those curves, from 0.4 to 78 eV, r²SCAN's closest approach is off by a mean 5.4% (the mark was 5%, the signed mean is +3.7% and the worst 13%), CCSD(T)'s by 5.4% and the ZBL formula's by 9.7%. In its changes between pairs, of a mean 0.61 Å, r²SCAN is off by 21% (the mark was a third), with the right sign in 219 of the 222 over 0.1 Å. Other pairs are unchecked."}, {"for": ["Tc"], "about": "All-electron calculations in PySCF, spin-unrestricted, with scalar relativity (spin-free X2C), Gaussian nuclei, density fitting and no spin–orbit coupling. The basis is Dyall's uncontracted all-electron triple-zeta one, to which we added even-tempered diffuse functions, and d and f functions in its gaps. It has no counterpoise correction. Of the functionals, r²SCAN is the main one, and only ωB97M-V has a term for dispersion. At each distance r²SCAN searched the spins and the numbers of filled σ, π, δ and φ orbitals, in the like double-zeta basis, with real orbitals and the symmetry C2v. It moved one electron at a time, tried the neighbouring distances' configurations and orbitals, and tried opposite spins on the two atoms. The other methods ranked up to twelve of its configurations within 2 eV of its lowest, in that basis. Its own lowest few and each of theirs were then run in the triple-zeta basis, where each method gives its lowest. They all start from r²SCAN's orbitals, so they can miss a state that it puts higher or lacks, as where Hartree–Fock would part the two spins further, or slide into another of the same symmetry. No solution's stability was tested, so one may be a saddle point, and too high. For each free atom, up to eight within 2 eV were run in every method. A d-block atom was also run from every high-spin filling of its s and d orbitals, and of their hybrids. Under about 100 eV, Hartree–Fock then made a like search of its own for the pair, and gives the lower of its two results. MP2 and CCSD(T) weren't run on that search's states. Since r²SCAN doesn't keep Tc's d⁵s², every method, with MP2 and CCSD(T), was also run under about 15 eV from the free atoms' Hartree–Fock orbitals, with Tc in that state and any spins opposed, and gives its lowest result. The turning point of a head-on collision with that energy in the centre-of-mass frame, by interpolating each method's energies. MP2 and CCSD(T) freeze the inner shells of heavy pairs. Hartree–Fock has no correlation, so it's also tallied apart. Pairs of noble gases missed our check against 26 curves of 14 pairs, which were fitted to the scattering of fast beams between 1954 and 1974, and mostly come from one review (Leonas, Sov. Phys. Usp. 15, 266 (1973)). At the middles of those curves, from 0.4 to 78 eV, r²SCAN's closest approach is off by a mean 5.4% (the mark was 5%, the signed mean is +3.7% and the worst 13%), CCSD(T)'s by 5.4% and the ZBL formula's by 9.7%. In its changes between pairs, of a mean 0.61 Å, r²SCAN is off by 21% (the mark was a third), with the right sign in 219 of the 222 over 0.1 Å. Other pairs are unchecked."}], "members": [{"member": "H", "r²SCAN": 0.521, "LDA": 0.521, "PBE0": 0.522, "ωB97M-V": 0.522, "Hartree–Fock": 0.523, "MP2": 0.521, "CCSD(T)": 0.521}, {"member": "He", "r²SCAN": 0.66, "LDA": 0.657, "PBE0": 0.66, "ωB97M-V": 0.661, "Hartree–Fock": 0.662, "MP2": 0.66, "CCSD(T)": 0.66}, {"member": "Li", "r²SCAN": 0.749, "LDA": 0.745, "PBE0": 0.749, "ωB97M-V": 0.75, "Hartree–Fock": 0.754, "MP2": 0.749, "CCSD(T)": 0.75}, {"member": "Be", "r²SCAN": 0.796, "LDA": 0.793, "PBE0": 0.797, "ωB97M-V": 0.798, "Hartree–Fock": 0.8, "MP2": 0.796, "CCSD(T)": 0.798}, {"member": "B", "r²SCAN": 0.82, "LDA": 0.816, "PBE0": 0.82, "ωB97M-V": 0.821, "Hartree–Fock": 0.824, "MP2": 0.82, "CCSD(T)": 0.821}, {"member": "C", "r²SCAN": 0.841, "LDA": 0.836, "PBE0": 0.841, "ωB97M-V": 0.842, "Hartree–Fock": 0.848, "MP2": 0.84, "CCSD(T)": 0.842}, {"member": "N", "r²SCAN": 0.864, "LDA": 0.857, "PBE0": 0.863, "ωB97M-V": 0.864, "Hartree–Fock": 0.872, "MP2": 0.863, "CCSD(T)": 0.865}, {"member": "O", "r²SCAN": 0.891, "LDA": 0.885, "PBE0": 0.891, "ωB97M-V": 0.892, "Hartree–Fock": 0.899, "MP2": 0.892, "CCSD(T)": 0.893}, {"member": "F", "r²SCAN": 0.924, "LDA": 0.918, "PBE0": 0.923, "ωB97M-V": 0.925, "Hartree–Fock": 0.93, "MP2": 0.924, "CCSD(T)": 0.925}, {"member": "Ne", "r²SCAN": 0.971, "LDA": 0.966, "PBE0": 0.971, "ωB97M-V": 0.973, "Hartree–Fock": 0.975, "MP2": 0.972, "CCSD(T)": 0.973}, {"member": "Na", "r²SCAN": 0.993, "LDA": 0.987, "PBE0": 0.992, "ωB97M-V": 0.994, "Hartree–Fock": 0.998, "MP2": 0.993, "CCSD(T)": 0.994}, {"member": "Mg", "r²SCAN": 1.007, "LDA": 1.003, "PBE0": 1.008, "ωB97M-V": 1.009, "Hartree–Fock": 1.012, "MP2": 1.007, "CCSD(T)": 1.008}, {"member": "Al", "r²SCAN": 1.014, "LDA": 1.01, "PBE0": 1.015, "ωB97M-V": 1.015, "Hartree–Fock": 1.019, "MP2": 1.014, "CCSD(T)": 1.015}, {"member": "Si", "r²SCAN": 1.018, "LDA": 1.013, "PBE0": 1.019, "ωB97M-V": 1.019, "Hartree–Fock": 1.025, "MP2": 1.018, "CCSD(T)": 1.019}, {"member": "P", "r²SCAN": 1.024, "LDA": 1.018, "PBE0": 1.024, "ωB97M-V": 1.024, "Hartree–Fock": 1.032, "MP2": 1.022, "CCSD(T)": 1.024}, {"member": "S", "r²SCAN": 1.037, "LDA": 1.031, "PBE0": 1.037, "ωB97M-V": 1.038, "Hartree–Fock": 1.044, "MP2": 1.035, "CCSD(T)": 1.037}, {"member": "Ar", "r²SCAN": 1.09, "LDA": 1.083, "PBE0": 1.09, "ωB97M-V": 1.091, "Hartree–Fock": 1.098, "MP2": 1.09, "CCSD(T)": 1.092}, {"member": "K", "r²SCAN": 1.1, "LDA": 1.094, "PBE0": 1.101, "ωB97M-V": 1.102, "Hartree–Fock": 1.111, "MP2": 1.102, "CCSD(T)": 1.103}, {"member": "Ca", "r²SCAN": 1.106, "LDA": 1.1, "PBE0": 1.107, "ωB97M-V": 1.11, "Hartree–Fock": 1.119, "MP2": 1.109, "CCSD(T)": 1.111}, {"member": "Sc", "r²SCAN": 1.101, "LDA": 1.095, "PBE0": 1.102, "ωB97M-V": 1.105, "Hartree–Fock": 1.114, "MP2": 1.103, "CCSD(T)": 1.106}, {"member": "Ti", "r²SCAN": 1.1, "LDA": 1.093, "PBE0": 1.1, "ωB97M-V": 1.103, "Hartree–Fock": 1.112, "MP2": 1.099, "CCSD(T)": 1.103}, {"member": "V", "r²SCAN": 1.101, "LDA": 1.092, "PBE0": 1.101, "ωB97M-V": 1.102, "Hartree–Fock": 1.113, "MP2": 1.098, "CCSD(T)": 1.102}, {"member": "Cr", "r²SCAN": 1.104, "LDA": 1.095, "PBE0": 1.104, "ωB97M-V": 1.104, "Hartree–Fock": 1.117, "MP2": 1.101, "CCSD(T)": 1.104}, {"member": "Mn", "r²SCAN": 1.101, "LDA": 1.093, "PBE0": 1.102, "ωB97M-V": 1.105, "Hartree–Fock": 1.119, "MP2": 1.099, "CCSD(T)": 1.105}, {"member": "Fe", "r²SCAN": 1.096, "LDA": 1.089, "PBE0": 1.098, "ωB97M-V": 1.1, "Hartree–Fock": 1.112, "MP2": 1.099, "CCSD(T)": 1.102}, {"member": "Co", "r²SCAN": 1.094, "LDA": 1.087, "PBE0": 1.095, "ωB97M-V": 1.097, "Hartree–Fock": 1.109, "MP2": 1.094, "CCSD(T)": 1.098}, {"member": "Ni", "r²SCAN": 1.093, "LDA": 1.088, "PBE0": 1.095, "ωB97M-V": 1.096, "Hartree–Fock": 1.106, "MP2": 1.095, "CCSD(T)": 1.097}, {"member": "Cu", "r²SCAN": 1.1, "LDA": 1.096, "PBE0": 1.102, "ωB97M-V": 1.103, "Hartree–Fock": 1.108, "MP2": 1.103, "CCSD(T)": 1.103}, {"member": "Zn", "r²SCAN": 1.111, "LDA": 1.108, "PBE0": 1.112, "ωB97M-V": 1.114, "Hartree–Fock": 1.116, "MP2": 1.111, "CCSD(T)": 1.113}, {"member": "Ga", "r²SCAN": 1.115, "LDA": 1.11, "PBE0": 1.116, "ωB97M-V": 1.117, "Hartree–Fock": 1.121, "MP2": 1.114, "CCSD(T)": 1.116}, {"member": "Ge", "r²SCAN": 1.118, "LDA": 1.113, "PBE0": 1.119, "ωB97M-V": 1.12, "Hartree–Fock": 1.125, "MP2": 1.117, "CCSD(T)": 1.119}, {"member": "As", "r²SCAN": 1.122, "LDA": 1.117, "PBE0": 1.123, "ωB97M-V": 1.124, "Hartree–Fock": 1.13, "MP2": 1.121, "CCSD(T)": 1.123}, {"member": "Se", "r²SCAN": 1.134, "LDA": 1.129, "PBE0": 1.134, "ωB97M-V": 1.136, "Hartree–Fock": 1.141, "MP2": 1.135, "CCSD(T)": 1.136}, {"member": "Br", "r²SCAN": 1.151, "LDA": 1.145, "PBE0": 1.151, "ωB97M-V": 1.152, "Hartree–Fock": 1.158, "MP2": 1.151, "CCSD(T)": 1.152}, {"member": "Kr", "r²SCAN": 1.181, "LDA": 1.175, "PBE0": 1.181, "ωB97M-V": 1.182, "Hartree–Fock": 1.187, "MP2": 1.181, "CCSD(T)": 1.182}, {"member": "Rb", "r²SCAN": 1.191, "LDA": 1.185, "PBE0": 1.191, "ωB97M-V": 1.192, "Hartree–Fock": 1.199, "MP2": 1.191, "CCSD(T)": 1.193}, {"member": "Sr", "r²SCAN": 1.198, "LDA": 1.192, "PBE0": 1.199, "ωB97M-V": 1.2, "Hartree–Fock": 1.208, "MP2": 1.199, "CCSD(T)": 1.201}, {"member": "Y", "r²SCAN": 1.198, "LDA": 1.192, "PBE0": 1.198, "ωB97M-V": 1.2, "Hartree–Fock": 1.207, "MP2": 1.198, "CCSD(T)": 1.201}, {"member": "Zr", "r²SCAN": 1.198, "LDA": 1.19, "PBE0": 1.197, "ωB97M-V": 1.199, "Hartree–Fock": 1.206, "MP2": 1.198, "CCSD(T)": 1.201}, {"member": "Nb", "r²SCAN": 1.2, "LDA": 1.192, "PBE0": 1.199, "ωB97M-V": 1.199, "Hartree–Fock": 1.21, "MP2": 1.197, "CCSD(T)": 1.2}, {"member": "Mo", "r²SCAN": 1.203, "LDA": 1.193, "PBE0": 1.201, "ωB97M-V": 1.201, "Hartree–Fock": 1.216, "MP2": 1.199, "CCSD(T)": 1.203}, {"member": "Tc", "r²SCAN": 1.199, "LDA": 1.19, "PBE0": 1.198, "ωB97M-V": 1.199, "Hartree–Fock": 1.215, "MP2": 1.196, "CCSD(T)": 1.2}, {"member": "Ru", "r²SCAN": 1.2, "LDA": 1.191, "PBE0": 1.2, "ωB97M-V": 1.2, "Hartree–Fock": 1.213, "MP2": 1.199, "CCSD(T)": 1.201}, {"member": "Rh", "r²SCAN": 1.205, "LDA": 1.197, "PBE0": 1.205, "ωB97M-V": 1.206, "Hartree–Fock": 1.217, "MP2": 1.205, "CCSD(T)": 1.208}, {"member": "Pd", "r²SCAN": 1.214, "LDA": 1.208, "PBE0": 1.215, "ωB97M-V": 1.217, "Hartree–Fock": 1.222, "MP2": 1.216, "CCSD(T)": 1.218}, {"member": "Ag", "r²SCAN": 1.226, "LDA": 1.22, "PBE0": 1.227, "ωB97M-V": 1.229, "Hartree–Fock": 1.236, "MP2": 1.227, "CCSD(T)": 1.229}, {"member": "Cd", "r²SCAN": 1.235, "LDA": 1.23, "PBE0": 1.236, "ωB97M-V": 1.238, "Hartree–Fock": 1.243, "MP2": 1.235, "CCSD(T)": 1.238}, {"member": "In", "r²SCAN": 1.236, "LDA": 1.23, "PBE0": 1.236, "ωB97M-V": 1.238, "Hartree–Fock": 1.244, "MP2": 1.235, "CCSD(T)": 1.238}, {"member": "Sn", "r²SCAN": 1.235, "LDA": 1.229, "PBE0": 1.235, "ωB97M-V": 1.237, "Hartree–Fock": 1.244, "MP2": 1.234, "CCSD(T)": 1.236}, {"member": "Sb", "r²SCAN": 1.234, "LDA": 1.227, "PBE0": 1.234, "ωB97M-V": 1.236, "Hartree–Fock": 1.244, "MP2": 1.233, "CCSD(T)": 1.235}, {"member": "Te", "r²SCAN": 1.241, "LDA": 1.234, "PBE0": 1.241, "ωB97M-V": 1.242, "Hartree–Fock": 1.25, "MP2": 1.24, "CCSD(T)": 1.242}, {"member": "I", "r²SCAN": 1.252, "LDA": 1.245, "PBE0": 1.251, "ωB97M-V": 1.253, "Hartree–Fock": 1.26, "MP2": 1.25, "CCSD(T)": 1.252}, {"member": "Xe", "r²SCAN": 1.273, "LDA": 1.266, "PBE0": 1.273, "ωB97M-V": 1.274, "Hartree–Fock": 1.282, "MP2": 1.275, "CCSD(T)": 1.277}, {"member": "Cs", "r²SCAN": 1.275, "LDA": 1.269, "PBE0": 1.276, "ωB97M-V": 1.277, "Hartree–Fock": 1.287, "MP2": 1.278, "CCSD(T)": 1.28}, {"member": "Ba", "r²SCAN": 1.273, "LDA": 1.267, "PBE0": 1.274, "ωB97M-V": 1.276, "Hartree–Fock": 1.287, "MP2": 1.277, "CCSD(T)": 1.279}, {"member": "La", "r²SCAN": 1.265, "LDA": 1.256, "PBE0": 1.266, "ωB97M-V": 1.267, "Hartree–Fock": 1.282, "MP2": 1.268, "CCSD(T)": 1.271}, {"member": "Lu", "r²SCAN": 1.221, "LDA": 1.217, "PBE0": 1.223, "ωB97M-V": 1.225, "Hartree–Fock": 1.23, "MP2": 1.221, "CCSD(T)": 1.225}, {"member": "Hf", "r²SCAN": 1.225, "LDA": 1.22, "PBE0": 1.226, "ωB97M-V": 1.228, "Hartree–Fock": 1.234, "MP2": 1.224, "CCSD(T)": 1.228}, {"member": "Ta", "r²SCAN": 1.23, "LDA": 1.223, "PBE0": 1.23, "ωB97M-V": 1.232, "Hartree–Fock": 1.24, "MP2": 1.228, "CCSD(T)": 1.232}, {"member": "W", "r²SCAN": 1.236, "LDA": 1.228, "PBE0": 1.237, "ωB97M-V": 1.237, "Hartree–Fock": 1.249, "MP2": 1.234, "CCSD(T)": 1.237}, {"member": "Re", "r²SCAN": 1.239, "LDA": 1.231, "PBE0": 1.239, "ωB97M-V": 1.241, "Hartree–Fock": 1.254, "MP2": 1.242, "CCSD(T)": 1.245}, {"member": "Os", "r²SCAN": 1.239, "LDA": 1.231, "PBE0": 1.239, "ωB97M-V": 1.241, "Hartree–Fock": 1.252, "MP2": 1.242, "CCSD(T)": 1.243}, {"member": "Ir", "r²SCAN": 1.243, "LDA": 1.235, "PBE0": 1.243, "ωB97M-V": 1.245, "Hartree–Fock": 1.257, "MP2": 1.243, "CCSD(T)": 1.246}, {"member": "Pt", "r²SCAN": 1.253, "LDA": 1.246, "PBE0": 1.254, "ωB97M-V": 1.255, "Hartree–Fock": 1.264, "MP2": 1.254, "CCSD(T)": 1.256}, {"member": "Au", "r²SCAN": 1.268, "LDA": 1.262, "PBE0": 1.269, "ωB97M-V": 1.271, "Hartree–Fock": 1.278, "MP2": 1.269, "CCSD(T)": 1.272}, {"member": "Hg", "r²SCAN": 1.283, "LDA": 1.278, "PBE0": 1.283, "ωB97M-V": 1.285, "Hartree–Fock": 1.29, "MP2": 1.283, "CCSD(T)": 1.286}, {"member": "Tl", "r²SCAN": 1.285, "LDA": 1.279, "PBE0": 1.286, "ωB97M-V": 1.287, "Hartree–Fock": 1.293, "MP2": 1.285, "CCSD(T)": 1.287}, {"member": "Pb", "r²SCAN": 1.286, "LDA": 1.28, "PBE0": 1.286, "ωB97M-V": 1.287, "Hartree–Fock": 1.295, "MP2": 1.285, "CCSD(T)": 1.288}, {"member": "Bi", "r²SCAN": 1.287, "LDA": 1.28, "PBE0": 1.287, "ωB97M-V": 1.288, "Hartree–Fock": 1.297, "MP2": 1.285, "CCSD(T)": 1.288}], "agreement": {"margin": 0.005, "all methods but Hartree–Fock": {"on_each_member's_sign": {"agree": 69, "disagree": 0}, "on_each_pair's_order": {"agree": 2208, "disagree": 0, "too_close_to_tell": 138}}, "all methods": {"on_each_member's_sign": {"agree": 69, "disagree": 0}, "on_each_pair's_order": {"agree": 2188, "disagree": 0, "too_close_to_tell": 158}}, "LDA against r²SCAN": {"on_each_member's_sign": {"agree": 69, "disagree": 0}, "on_each_pair's_order": {"agree": 2216, "disagree": 0, "too_close_to_tell": 130}, "mean_difference": -0.00613, "mean_absolute_difference_as_percent_of_the_mean_size": 0.5, "mean_absolute_difference_in_changes_between_members_as_percent_of_their_mean_size": 1.1}, "PBE0 against r²SCAN": {"on_each_member's_sign": {"agree": 69, "disagree": 0}, "on_each_pair's_order": {"agree": 2227, "disagree": 0, "too_close_to_tell": 119}, "mean_difference": 0.000362, "mean_absolute_difference_as_percent_of_the_mean_size": 0.1, "mean_absolute_difference_in_changes_between_members_as_percent_of_their_mean_size": 0.5}, "ωB97M-V against r²SCAN": {"on_each_member's_sign": {"agree": 69, "disagree": 0}, "on_each_pair's_order": {"agree": 2225, "disagree": 0, "too_close_to_tell": 121}, "mean_difference": 0.00171, "mean_absolute_difference_as_percent_of_the_mean_size": 0.2, "mean_absolute_difference_in_changes_between_members_as_percent_of_their_mean_size": 0.8}, "MP2 against r²SCAN": {"on_each_member's_sign": {"agree": 69, "disagree": 0}, "on_each_pair's_order": {"agree": 2219, "disagree": 0, "too_close_to_tell": 127}, "mean_difference": -1.45e-05, "mean_absolute_difference_as_percent_of_the_mean_size": 0.1, "mean_absolute_difference_in_changes_between_members_as_percent_of_their_mean_size": 1.2}, "CCSD(T) against r²SCAN": {"on_each_member's_sign": {"agree": 69, "disagree": 0}, "on_each_pair's_order": {"agree": 2222, "disagree": 0, "too_close_to_tell": 124}, "mean_difference": 0.00223, "mean_absolute_difference_as_percent_of_the_mean_size": 0.2, "mean_absolute_difference_in_changes_between_members_as_percent_of_their_mean_size": 1.1}, "Hartree–Fock against r²SCAN": {"on_each_member's_sign": {"agree": 69, "disagree": 0}, "on_each_pair's_order": {"agree": 2205, "disagree": 0, "too_close_to_tell": 141}, "mean_difference": 0.00933, "mean_absolute_difference_as_percent_of_the_mean_size": 0.8, "mean_absolute_difference_in_changes_between_members_as_percent_of_their_mean_size": 2.4}}}, {"quantity": "the closest approach at 100 eV less the ZBL formula's, in % of that", "methods_and_checks": [{"for": ["H", "He", "Li", "Be", "B", "C", "N", "O", "F", "Ne", "Na", "Mg", "Al", "Si", "P", "S", "Ar", "K", "Ca", "Sc", "Ti", "V", "Cr", "Mn", "Fe", "Co", "Ni", "Cu", "Zn", "Ga", "Ge", "As", "Se", "Br", "Kr", "Rb", "Sr", "Y", "Zr", "Nb", "Mo", "Ru", "Rh", "Pd", "Ag", "Cd", "In", "Sn", "Sb", "Te", "I", "Xe", "Cs", "Ba", "La", "Lu", "Hf", "Ta", "W", "Re", "Os", "Ir", "Pt", "Au", "Hg", "Tl", "Pb", "Bi"], "about": "All-electron calculations in PySCF, spin-unrestricted, with scalar relativity (spin-free X2C), Gaussian nuclei, density fitting and no spin–orbit coupling. The basis is Dyall's uncontracted all-electron triple-zeta one, to which we added even-tempered diffuse functions, and d and f functions in its gaps. It has no counterpoise correction. Of the functionals, r²SCAN is the main one, and only ωB97M-V has a term for dispersion. At each distance r²SCAN searched the spins and the numbers of filled σ, π, δ and φ orbitals, in the like double-zeta basis, with real orbitals and the symmetry C2v. It moved one electron at a time, tried the neighbouring distances' configurations and orbitals, and tried opposite spins on the two atoms. The other methods ranked up to twelve of its configurations within 2 eV of its lowest, in that basis. Its own lowest few and each of theirs were then run in the triple-zeta basis, where each method gives its lowest. They all start from r²SCAN's orbitals, so they can miss a state that it puts higher or lacks, as where Hartree–Fock would part the two spins further, or slide into another of the same symmetry. No solution's stability was tested, so one may be a saddle point, and too high. For each free atom, up to eight within 2 eV were run in every method. A d-block atom was also run from every high-spin filling of its s and d orbitals, and of their hybrids. Under about 100 eV, Hartree–Fock then made a like search of its own for the pair, and gives the lower of its two results. MP2 and CCSD(T) weren't run on that search's states. The turning point of a head-on collision with that energy in the centre-of-mass frame, by interpolating each method's energies. MP2 and CCSD(T) freeze the inner shells of heavy pairs. Hartree–Fock has no correlation, so it's also tallied apart. Pairs of noble gases missed our check against 26 curves of 14 pairs, which were fitted to the scattering of fast beams between 1954 and 1974, and mostly come from one review (Leonas, Sov. Phys. Usp. 15, 266 (1973)). At the middles of those curves, from 0.4 to 78 eV, r²SCAN's closest approach is off by a mean 5.4% (the mark was 5%, the signed mean is +3.7% and the worst 13%), CCSD(T)'s by 5.4% and the ZBL formula's by 9.7%. In its changes between pairs, of a mean 0.61 Å, r²SCAN is off by 21% (the mark was a third), with the right sign in 219 of the 222 over 0.1 Å. Other pairs are unchecked."}, {"for": ["Tc"], "about": "All-electron calculations in PySCF, spin-unrestricted, with scalar relativity (spin-free X2C), Gaussian nuclei, density fitting and no spin–orbit coupling. The basis is Dyall's uncontracted all-electron triple-zeta one, to which we added even-tempered diffuse functions, and d and f functions in its gaps. It has no counterpoise correction. Of the functionals, r²SCAN is the main one, and only ωB97M-V has a term for dispersion. At each distance r²SCAN searched the spins and the numbers of filled σ, π, δ and φ orbitals, in the like double-zeta basis, with real orbitals and the symmetry C2v. It moved one electron at a time, tried the neighbouring distances' configurations and orbitals, and tried opposite spins on the two atoms. The other methods ranked up to twelve of its configurations within 2 eV of its lowest, in that basis. Its own lowest few and each of theirs were then run in the triple-zeta basis, where each method gives its lowest. They all start from r²SCAN's orbitals, so they can miss a state that it puts higher or lacks, as where Hartree–Fock would part the two spins further, or slide into another of the same symmetry. No solution's stability was tested, so one may be a saddle point, and too high. For each free atom, up to eight within 2 eV were run in every method. A d-block atom was also run from every high-spin filling of its s and d orbitals, and of their hybrids. Under about 100 eV, Hartree–Fock then made a like search of its own for the pair, and gives the lower of its two results. MP2 and CCSD(T) weren't run on that search's states. Since r²SCAN doesn't keep Tc's d⁵s², every method, with MP2 and CCSD(T), was also run under about 15 eV from the free atoms' Hartree–Fock orbitals, with Tc in that state and any spins opposed, and gives its lowest result. The turning point of a head-on collision with that energy in the centre-of-mass frame, by interpolating each method's energies. MP2 and CCSD(T) freeze the inner shells of heavy pairs. Hartree–Fock has no correlation, so it's also tallied apart. Pairs of noble gases missed our check against 26 curves of 14 pairs, which were fitted to the scattering of fast beams between 1954 and 1974, and mostly come from one review (Leonas, Sov. Phys. Usp. 15, 266 (1973)). At the middles of those curves, from 0.4 to 78 eV, r²SCAN's closest approach is off by a mean 5.4% (the mark was 5%, the signed mean is +3.7% and the worst 13%), CCSD(T)'s by 5.4% and the ZBL formula's by 9.7%. In its changes between pairs, of a mean 0.61 Å, r²SCAN is off by 21% (the mark was a third), with the right sign in 219 of the 222 over 0.1 Å. Other pairs are unchecked."}], "members": [{"member": "H", "r²SCAN": -5.5, "LDA": -5.5, "PBE0": -5.4, "ωB97M-V": -5.4, "Hartree–Fock": -5.3, "MP2": -5.5, "CCSD(T)": -5.5}, {"member": "He", "r²SCAN": -2.2, "LDA": -2.6, "PBE0": -2.2, "ωB97M-V": -2.1, "Hartree–Fock": -1.9, "MP2": -2.2, "CCSD(T)": -2.2}, {"member": "Li", "r²SCAN": -0.1, "LDA": -0.7, "PBE0": -0.1, "ωB97M-V": -0.1, "Hartree–Fock": 0.6, "MP2": -0.1, "CCSD(T)": 0.0}, {"member": "Be", "r²SCAN": -0.9, "LDA": -1.4, "PBE0": -0.9, "ωB97M-V": -0.8, "Hartree–Fock": -0.5, "MP2": -0.9, "CCSD(T)": -0.8}, {"member": "B", "r²SCAN": -3.1, "LDA": -3.6, "PBE0": -3.0, "ωB97M-V": -3.0, "Hartree–Fock": -2.6, "MP2": -3.1, "CCSD(T)": -3.0}, {"member": "C", "r²SCAN": -4.4, "LDA": -5.0, "PBE0": -4.4, "ωB97M-V": -4.3, "Hartree–Fock": -3.7, "MP2": -4.5, "CCSD(T)": -4.3}, {"member": "N", "r²SCAN": -5.0, "LDA": -5.6, "PBE0": -5.0, "ωB97M-V": -4.9, "Hartree–Fock": -4.0, "MP2": -5.0, "CCSD(T)": -4.8}, {"member": "O", "r²SCAN": -4.5, "LDA": -5.2, "PBE0": -4.5, "ωB97M-V": -4.4, "Hartree–Fock": -3.7, "MP2": -4.5, "CCSD(T)": -4.3}, {"member": "F", "r²SCAN": -3.3, "LDA": -3.9, "PBE0": -3.3, "ωB97M-V": -3.1, "Hartree–Fock": -2.6, "MP2": -3.2, "CCSD(T)": -3.1}, {"member": "Ne", "r²SCAN": -0.3, "LDA": -0.8, "PBE0": -0.3, "ωB97M-V": -0.1, "Hartree–Fock": 0.1, "MP2": -0.2, "CCSD(T)": -0.1}, {"member": "Na", "r²SCAN": 0.1, "LDA": -0.4, "PBE0": 0.1, "ωB97M-V": 0.2, "Hartree–Fock": 0.7, "MP2": 0.2, "CCSD(T)": 0.2}, {"member": "Mg", "r²SCAN": 0.0, "LDA": -0.4, "PBE0": 0.1, "ωB97M-V": 0.2, "Hartree–Fock": 0.5, "MP2": 0.0, "CCSD(T)": 0.2}, {"member": "Al", "r²SCAN": -0.7, "LDA": -1.1, "PBE0": -0.6, "ωB97M-V": -0.6, "Hartree–Fock": -0.2, "MP2": -0.7, "CCSD(T)": -0.6}, {"member": "Si", "r²SCAN": -1.5, "LDA": -2.0, "PBE0": -1.5, "ωB97M-V": -1.4, "Hartree–Fock": -0.9, "MP2": -1.6, "CCSD(T)": -1.5}, {"member": "P", "r²SCAN": -2.2, "LDA": -2.7, "PBE0": -2.1, "ωB97M-V": -2.1, "Hartree–Fock": -1.4, "MP2": -2.3, "CCSD(T)": -2.1}, {"member": "S", "r²SCAN": -2.0, "LDA": -2.6, "PBE0": -2.0, "ωB97M-V": -1.9, "Hartree–Fock": -1.3, "MP2": -2.1, "CCSD(T)": -1.9}, {"member": "Ar", "r²SCAN": 1.1, "LDA": 0.5, "PBE0": 1.1, "ωB97M-V": 1.2, "Hartree–Fock": 1.9, "MP2": 1.1, "CCSD(T)": 1.3}, {"member": "K", "r²SCAN": 1.2, "LDA": 0.6, "PBE0": 1.2, "ωB97M-V": 1.4, "Hartree–Fock": 2.2, "MP2": 1.3, "CCSD(T)": 1.5}, {"member": "Ca", "r²SCAN": 0.9, "LDA": 0.3, "PBE0": 1.0, "ωB97M-V": 1.2, "Hartree–Fock": 2.1, "MP2": 1.2, "CCSD(T)": 1.4}, {"member": "Sc", "r²SCAN": -0.3, "LDA": -0.9, "PBE0": -0.2, "ωB97M-V": 0.0, "Hartree–Fock": 0.9, "MP2": -0.1, "CCSD(T)": 0.1}, {"member": "Ti", "r²SCAN": -1.1, "LDA": -1.8, "PBE0": -1.1, "ωB97M-V": -0.8, "Hartree–Fock": 0.0, "MP2": -1.1, "CCSD(T)": -0.8}, {"member": "V", "r²SCAN": -1.7, "LDA": -2.4, "PBE0": -1.7, "ωB97M-V": -1.6, "Hartree–Fock": -0.6, "MP2": -2.0, "CCSD(T)": -1.6}, {"member": "Cr", "r²SCAN": -2.0, "LDA": -2.8, "PBE0": -2.0, "ωB97M-V": -2.0, "Hartree–Fock": -0.9, "MP2": -2.3, "CCSD(T)": -2.0}, {"member": "Mn", "r²SCAN": -2.8, "LDA": -3.6, "PBE0": -2.7, "ωB97M-V": -2.6, "Hartree–Fock": -1.3, "MP2": -3.1, "CCSD(T)": -2.5}, {"member": "Fe", "r²SCAN": -3.8, "LDA": -4.5, "PBE0": -3.7, "ωB97M-V": -3.5, "Hartree–Fock": -2.4, "MP2": -3.6, "CCSD(T)": -3.3}, {"member": "Co", "r²SCAN": -4.6, "LDA": -5.2, "PBE0": -4.5, "ωB97M-V": -4.3, "Hartree–Fock": -3.2, "MP2": -4.5, "CCSD(T)": -4.2}, {"member": "Ni", "r²SCAN": -5.1, "LDA": -5.6, "PBE0": -5.0, "ωB97M-V": -4.8, "Hartree–Fock": -4.0, "MP2": -5.0, "CCSD(T)": -4.8}, {"member": "Cu", "r²SCAN": -5.0, "LDA": -5.3, "PBE0": -4.8, "ωB97M-V": -4.7, "Hartree–Fock": -4.3, "MP2": -4.7, "CCSD(T)": -4.7}, {"member": "Zn", "r²SCAN": -4.5, "LDA": -4.8, "PBE0": -4.4, "ωB97M-V": -4.3, "Hartree–Fock": -4.1, "MP2": -4.5, "CCSD(T)": -4.3}, {"member": "Ga", "r²SCAN": -4.6, "LDA": -5.0, "PBE0": -4.5, "ωB97M-V": -4.4, "Hartree–Fock": -4.1, "MP2": -4.6, "CCSD(T)": -4.5}, {"member": "Ge", "r²SCAN": -4.8, "LDA": -5.2, "PBE0": -4.7, "ωB97M-V": -4.6, "Hartree–Fock": -4.1, "MP2": -4.8, "CCSD(T)": -4.7}, {"member": "As", "r²SCAN": -4.8, "LDA": -5.3, "PBE0": -4.7, "ωB97M-V": -4.7, "Hartree–Fock": -4.1, "MP2": -4.9, "CCSD(T)": -4.7}, {"member": "Se", "r²SCAN": -4.2, "LDA": -4.6, "PBE0": -4.1, "ωB97M-V": -4.0, "Hartree–Fock": -3.6, "MP2": -4.1, "CCSD(T)": -4.0}, {"member": "Br", "r²SCAN": -3.1, "LDA": -3.6, "PBE0": -3.1, "ωB97M-V": -3.0, "Hartree–Fock": -2.5, "MP2": -3.1, "CCSD(T)": -3.0}, {"member": "Kr", "r²SCAN": -1.0, "LDA": -1.5, "PBE0": -1.0, "ωB97M-V": -0.9, "Hartree–Fock": -0.4, "MP2": -1.0, "CCSD(T)": -0.9}, {"member": "Rb", "r²SCAN": -0.5, "LDA": -1.0, "PBE0": -0.5, "ωB97M-V": -0.4, "Hartree–Fock": 0.2, "MP2": -0.5, "CCSD(T)": -0.3}, {"member": "Sr", "r²SCAN": -0.2, "LDA": -0.7, "PBE0": -0.2, "ωB97M-V": 0.0, "Hartree–Fock": 0.6, "MP2": -0.2, "CCSD(T)": 0.0}, {"member": "Y", "r²SCAN": -0.5, "LDA": -1.0, "PBE0": -0.5, "ωB97M-V": -0.4, "Hartree–Fock": 0.2, "MP2": -0.5, "CCSD(T)": -0.3}, {"member": "Zr", "r²SCAN": -0.9, "LDA": -1.5, "PBE0": -1.0, "ωB97M-V": -0.9, "Hartree–Fock": -0.3, "MP2": -0.9, "CCSD(T)": -0.7}, {"member": "Nb", "r²SCAN": -1.1, "LDA": -1.7, "PBE0": -1.1, "ωB97M-V": -1.1, "Hartree–Fock": -0.2, "MP2": -1.3, "CCSD(T)": -1.0}, {"member": "Mo", "r²SCAN": -1.1, "LDA": -1.9, "PBE0": -1.2, "ωB97M-V": -1.3, "Hartree–Fock": 0.0, "MP2": -1.4, "CCSD(T)": -1.1}, {"member": "Tc", "r²SCAN": -1.7, "LDA": -2.5, "PBE0": -1.8, "ωB97M-V": -1.7, "Hartree–Fock": -0.4, "MP2": -2.0, "CCSD(T)": -1.6}, {"member": "Ru", "r²SCAN": -2.0, "LDA": -2.7, "PBE0": -1.9, "ωB97M-V": -1.9, "Hartree–Fock": -0.8, "MP2": -2.0, "CCSD(T)": -1.8}, {"member": "Rh", "r²SCAN": -1.8, "LDA": -2.5, "PBE0": -1.8, "ωB97M-V": -1.7, "Hartree–Fock": -0.8, "MP2": -1.8, "CCSD(T)": -1.6}, {"member": "Pd", "r²SCAN": -1.3, "LDA": -1.8, "PBE0": -1.2, "ωB97M-V": -1.0, "Hartree–Fock": -0.7, "MP2": -1.1, "CCSD(T)": -1.0}, {"member": "Ag", "r²SCAN": -0.6, "LDA": -1.1, "PBE0": -0.5, "ωB97M-V": -0.4, "Hartree–Fock": 0.2, "MP2": -0.5, "CCSD(T)": -0.4}, {"member": "Cd", "r²SCAN": -0.1, "LDA": -0.5, "PBE0": -0.1, "ωB97M-V": 0.1, "Hartree–Fock": 0.5, "MP2": -0.1, "CCSD(T)": 0.1}, {"member": "In", "r²SCAN": -0.3, "LDA": -0.8, "PBE0": -0.3, "ωB97M-V": -0.2, "Hartree–Fock": 0.3, "MP2": -0.4, "CCSD(T)": -0.2}, {"member": "Sn", "r²SCAN": -0.6, "LDA": -1.1, "PBE0": -0.6, "ωB97M-V": -0.5, "Hartree–Fock": 0.1, "MP2": -0.7, "CCSD(T)": -0.5}, {"member": "Sb", "r²SCAN": -0.9, "LDA": -1.5, "PBE0": -0.9, "ωB97M-V": -0.8, "Hartree–Fock": -0.2, "MP2": -1.0, "CCSD(T)": -0.8}, {"member": "Te", "r²SCAN": -0.6, "LDA": -1.2, "PBE0": -0.6, "ωB97M-V": -0.5, "Hartree–Fock": 0.1, "MP2": -0.7, "CCSD(T)": -0.5}, {"member": "I", "r²SCAN": 0.0, "LDA": -0.6, "PBE0": 0.0, "ωB97M-V": 0.1, "Hartree–Fock": 0.7, "MP2": -0.1, "CCSD(T)": 0.1}, {"member": "Xe", "r²SCAN": 1.5, "LDA": 0.9, "PBE0": 1.5, "ωB97M-V": 1.6, "Hartree–Fock": 2.2, "MP2": 1.7, "CCSD(T)": 1.8}, {"member": "Cs", "r²SCAN": 1.5, "LDA": 0.9, "PBE0": 1.5, "ωB97M-V": 1.6, "Hartree–Fock": 2.4, "MP2": 1.7, "CCSD(T)": 1.8}, {"member": "Ba", "r²SCAN": 1.1, "LDA": 0.6, "PBE0": 1.2, "ωB97M-V": 1.3, "Hartree–Fock": 2.2, "MP2": 1.4, "CCSD(T)": 1.6}, {"member": "La", "r²SCAN": 0.2, "LDA": -0.5, "PBE0": 0.3, "ωB97M-V": 0.4, "Hartree–Fock": 1.6, "MP2": 0.4, "CCSD(T)": 0.7}, {"member": "Lu", "r²SCAN": -5.6, "LDA": -6.0, "PBE0": -5.5, "ωB97M-V": -5.3, "Hartree–Fock": -4.9, "MP2": -5.7, "CCSD(T)": -5.4}, {"member": "Hf", "r²SCAN": -5.5, "LDA": -5.9, "PBE0": -5.4, "ωB97M-V": -5.2, "Hartree–Fock": -4.8, "MP2": -5.6, "CCSD(T)": -5.3}, {"member": "Ta", "r²SCAN": -5.2, "LDA": -5.7, "PBE0": -5.2, "ωB97M-V": -5.0, "Hartree–Fock": -4.5, "MP2": -5.4, "CCSD(T)": -5.1}, {"member": "W", "r²SCAN": -4.9, "LDA": -5.5, "PBE0": -4.9, "ωB97M-V": -4.8, "Hartree–Fock": -3.9, "MP2": -5.1, "CCSD(T)": -4.9}, {"member": "Re", "r²SCAN": -4.8, "LDA": -5.4, "PBE0": -4.8, "ωB97M-V": -4.7, "Hartree–Fock": -3.7, "MP2": -4.6, "CCSD(T)": -4.4}, {"member": "Os", "r²SCAN": -5.0, "LDA": -5.6, "PBE0": -4.9, "ωB97M-V": -4.8, "Hartree–Fock": -3.9, "MP2": -4.7, "CCSD(T)": -4.6}, {"member": "Ir", "r²SCAN": -4.8, "LDA": -5.4, "PBE0": -4.8, "ωB97M-V": -4.6, "Hartree–Fock": -3.7, "MP2": -4.8, "CCSD(T)": -4.5}, {"member": "Pt", "r²SCAN": -4.2, "LDA": -4.7, "PBE0": -4.1, "ωB97M-V": -4.0, "Hartree–Fock": -3.3, "MP2": -4.1, "CCSD(T)": -3.9}, {"member": "Au", "r²SCAN": -3.1, "LDA": -3.6, "PBE0": -3.0, "ωB97M-V": -2.9, "Hartree–Fock": -2.4, "MP2": -3.0, "CCSD(T)": -2.8}, {"member": "Hg", "r²SCAN": -2.1, "LDA": -2.5, "PBE0": -2.1, "ωB97M-V": -1.9, "Hartree–Fock": -1.6, "MP2": -2.1, "CCSD(T)": -1.9}, {"member": "Tl", "r²SCAN": -2.0, "LDA": -2.5, "PBE0": -2.0, "ωB97M-V": -1.9, "Hartree–Fock": -1.4, "MP2": -2.1, "CCSD(T)": -1.9}, {"member": "Pb", "r²SCAN": -2.1, "LDA": -2.6, "PBE0": -2.1, "ωB97M-V": -2.0, "Hartree–Fock": -1.4, "MP2": -2.2, "CCSD(T)": -2.0}, {"member": "Bi", "r²SCAN": -2.2, "LDA": -2.7, "PBE0": -2.2, "ωB97M-V": -2.1, "Hartree–Fock": -1.4, "MP2": -2.3, "CCSD(T)": -2.1}], "agreement": {"margin": 0.5, "all methods but Hartree–Fock": {"on_each_member's_sign": {"agree": 52, "disagree": 0, "too_close_to_tell": 17}, "on_each_pair's_order": {"agree": 1888, "disagree": 0, "too_close_to_tell": 458}}, "all methods": {"on_each_member's_sign": {"agree": 43, "disagree": 4, "too_close_to_tell": 22}, "on_each_pair's_order": {"agree": 1820, "disagree": 1, "too_close_to_tell": 525}}, "LDA against r²SCAN": {"on_each_member's_sign": {"agree": 55, "disagree": 0, "too_close_to_tell": 14}, "on_each_pair's_order": {"agree": 1923, "disagree": 0, "too_close_to_tell": 423}, "mean_difference": -0.541, "mean_absolute_difference_as_percent_of_the_mean_size": 23.0, "mean_absolute_difference_in_changes_between_members_as_percent_of_their_mean_size": 5.7}, "PBE0 against r²SCAN": {"on_each_member's_sign": {"agree": 56, "disagree": 0, "too_close_to_tell": 13}, "on_each_pair's_order": {"agree": 1942, "disagree": 0, "too_close_to_tell": 404}, "mean_difference": 0.0362, "mean_absolute_difference_as_percent_of_the_mean_size": 1.9, "mean_absolute_difference_in_changes_between_members_as_percent_of_their_mean_size": 2.5}, "ωB97M-V against r²SCAN": {"on_each_member's_sign": {"agree": 54, "disagree": 0, "too_close_to_tell": 15}, "on_each_pair's_order": {"agree": 1926, "disagree": 0, "too_close_to_tell": 420}, "mean_difference": 0.146, "mean_absolute_difference_as_percent_of_the_mean_size": 6.5, "mean_absolute_difference_in_changes_between_members_as_percent_of_their_mean_size": 4.1}, "MP2 against r²SCAN": {"on_each_member's_sign": {"agree": 56, "disagree": 0, "too_close_to_tell": 13}, "on_each_pair's_order": {"agree": 1932, "disagree": 0, "too_close_to_tell": 414}, "mean_difference": 0.0, "mean_absolute_difference_as_percent_of_the_mean_size": 4.4, "mean_absolute_difference_in_changes_between_members_as_percent_of_their_mean_size": 6.7}, "CCSD(T) against r²SCAN": {"on_each_member's_sign": {"agree": 54, "disagree": 0, "too_close_to_tell": 15}, "on_each_pair's_order": {"agree": 1922, "disagree": 0, "too_close_to_tell": 424}, "mean_difference": 0.191, "mean_absolute_difference_as_percent_of_the_mean_size": 8.1, "mean_absolute_difference_in_changes_between_members_as_percent_of_their_mean_size": 5.8}, "Hartree–Fock against r²SCAN": {"on_each_member's_sign": {"agree": 45, "disagree": 0, "too_close_to_tell": 24}, "on_each_pair's_order": {"agree": 1861, "disagree": 1, "too_close_to_tell": 484}, "mean_difference": 0.804, "mean_absolute_difference_as_percent_of_the_mean_size": 34.2, "mean_absolute_difference_in_changes_between_members_as_percent_of_their_mean_size": 13.2}}}, {"quantity": "the closest approach at 1000 eV, in Å", "methods_and_checks": [{"for": ["H", "He", "Li", "Be", "B", "C", "N", "O", "F", "Ne", "Na", "Mg", "Al", "Si", "P", "S", "Ar", "K", "Ca", "Sc", "Ti", "V", "Cr", "Mn", "Fe", "Co", "Ni", "Cu", "Zn", "Ga", "Ge", "As", "Se", "Br", "Kr", "Rb", "Sr", "Y", "Zr", "Nb", "Mo", "Ru", "Rh", "Pd", "Ag", "Cd", "In", "Sn", "Sb", "Te", "I", "Xe", "Cs", "Ba", "La", "Lu", "Hf", "Ta", "W", "Re", "Os", "Ir", "Pt", "Au", "Hg", "Tl", "Pb", "Bi"], "about": "All-electron calculations in PySCF, spin-unrestricted, with scalar relativity (spin-free X2C), Gaussian nuclei, density fitting and no spin–orbit coupling. The basis is Dyall's uncontracted all-electron triple-zeta one, to which we added even-tempered diffuse functions, and d and f functions in its gaps. It has no counterpoise correction. Of the functionals, r²SCAN is the main one, and only ωB97M-V has a term for dispersion. At each distance r²SCAN searched the spins and the numbers of filled σ, π, δ and φ orbitals, in the like double-zeta basis, with real orbitals and the symmetry C2v. It moved one electron at a time, tried the neighbouring distances' configurations and orbitals, and tried opposite spins on the two atoms. The other methods ranked up to twelve of its configurations within 2 eV of its lowest, in that basis. Its own lowest few and each of theirs were then run in the triple-zeta basis, where each method gives its lowest. They all start from r²SCAN's orbitals, so they can miss a state that it puts higher or lacks, as where Hartree–Fock would part the two spins further, or slide into another of the same symmetry. No solution's stability was tested, so one may be a saddle point, and too high. For each free atom, up to eight within 2 eV were run in every method. A d-block atom was also run from every high-spin filling of its s and d orbitals, and of their hybrids. Under about 100 eV, Hartree–Fock then made a like search of its own for the pair, and gives the lower of its two results. MP2 and CCSD(T) weren't run on that search's states. The turning point of a head-on collision with that energy in the centre-of-mass frame, by interpolating each method's energies. MP2 and CCSD(T) freeze the inner shells of heavy pairs. Hartree–Fock has no correlation, so it's also tallied apart. Pairs of noble gases missed our check against 26 curves of 14 pairs, which were fitted to the scattering of fast beams between 1954 and 1974, and mostly come from one review (Leonas, Sov. Phys. Usp. 15, 266 (1973)). At the middles of those curves, from 0.4 to 78 eV, r²SCAN's closest approach is off by a mean 5.4% (the mark was 5%, the signed mean is +3.7% and the worst 13%), CCSD(T)'s by 5.4% and the ZBL formula's by 9.7%. In its changes between pairs, of a mean 0.61 Å, r²SCAN is off by 21% (the mark was a third), with the right sign in 219 of the 222 over 0.1 Å. Other pairs are unchecked."}, {"for": ["Tc"], "about": "All-electron calculations in PySCF, spin-unrestricted, with scalar relativity (spin-free X2C), Gaussian nuclei, density fitting and no spin–orbit coupling. The basis is Dyall's uncontracted all-electron triple-zeta one, to which we added even-tempered diffuse functions, and d and f functions in its gaps. It has no counterpoise correction. Of the functionals, r²SCAN is the main one, and only ωB97M-V has a term for dispersion. At each distance r²SCAN searched the spins and the numbers of filled σ, π, δ and φ orbitals, in the like double-zeta basis, with real orbitals and the symmetry C2v. It moved one electron at a time, tried the neighbouring distances' configurations and orbitals, and tried opposite spins on the two atoms. The other methods ranked up to twelve of its configurations within 2 eV of its lowest, in that basis. Its own lowest few and each of theirs were then run in the triple-zeta basis, where each method gives its lowest. They all start from r²SCAN's orbitals, so they can miss a state that it puts higher or lacks, as where Hartree–Fock would part the two spins further, or slide into another of the same symmetry. No solution's stability was tested, so one may be a saddle point, and too high. For each free atom, up to eight within 2 eV were run in every method. A d-block atom was also run from every high-spin filling of its s and d orbitals, and of their hybrids. Under about 100 eV, Hartree–Fock then made a like search of its own for the pair, and gives the lower of its two results. MP2 and CCSD(T) weren't run on that search's states. Since r²SCAN doesn't keep Tc's d⁵s², every method, with MP2 and CCSD(T), was also run under about 15 eV from the free atoms' Hartree–Fock orbitals, with Tc in that state and any spins opposed, and gives its lowest result. The turning point of a head-on collision with that energy in the centre-of-mass frame, by interpolating each method's energies. MP2 and CCSD(T) freeze the inner shells of heavy pairs. Hartree–Fock has no correlation, so it's also tallied apart. Pairs of noble gases missed our check against 26 curves of 14 pairs, which were fitted to the scattering of fast beams between 1954 and 1974, and mostly come from one review (Leonas, Sov. Phys. Usp. 15, 266 (1973)). At the middles of those curves, from 0.4 to 78 eV, r²SCAN's closest approach is off by a mean 5.4% (the mark was 5%, the signed mean is +3.7% and the worst 13%), CCSD(T)'s by 5.4% and the ZBL formula's by 9.7%. In its changes between pairs, of a mean 0.61 Å, r²SCAN is off by 21% (the mark was a third), with the right sign in 219 of the 222 over 0.1 Å. Other pairs are unchecked."}], "members": [{"member": "H", "r²SCAN": 0.199, "LDA": 0.199, "PBE0": 0.199, "ωB97M-V": 0.199, "Hartree–Fock": 0.199, "MP2": 0.199, "CCSD(T)": 0.199}, {"member": "He", "r²SCAN": 0.281, "LDA": 0.281, "PBE0": 0.281, "ωB97M-V": 0.281, "Hartree–Fock": 0.281, "MP2": 0.281, "CCSD(T)": 0.281}, {"member": "Li", "r²SCAN": 0.33, "LDA": 0.33, "PBE0": 0.33, "ωB97M-V": 0.33, "Hartree–Fock": 0.33, "MP2": 0.33, "CCSD(T)": 0.33}, {"member": "Be", "r²SCAN": 0.366, "LDA": 0.365, "PBE0": 0.366, "ωB97M-V": 0.366, "Hartree–Fock": 0.366, "MP2": 0.366, "CCSD(T)": 0.366}, {"member": "B", "r²SCAN": 0.395, "LDA": 0.395, "PBE0": 0.395, "ωB97M-V": 0.395, "Hartree–Fock": 0.396, "MP2": 0.395, "CCSD(T)": 0.395}, {"member": "C", "r²SCAN": 0.422, "LDA": 0.421, "PBE0": 0.421, "ωB97M-V": 0.422, "Hartree–Fock": 0.422, "MP2": 0.422, "CCSD(T)": 0.422}, {"member": "N", "r²SCAN": 0.444, "LDA": 0.443, "PBE0": 0.444, "ωB97M-V": 0.444, "Hartree–Fock": 0.445, "MP2": 0.444, "CCSD(T)": 0.444}, {"member": "O", "r²SCAN": 0.464, "LDA": 0.462, "PBE0": 0.463, "ωB97M-V": 0.464, "Hartree–Fock": 0.464, "MP2": 0.464, "CCSD(T)": 0.464}, {"member": "F", "r²SCAN": 0.48, "LDA": 0.479, "PBE0": 0.48, "ωB97M-V": 0.48, "Hartree–Fock": 0.481, "MP2": 0.48, "CCSD(T)": 0.48}, {"member": "Ne", "r²SCAN": 0.495, "LDA": 0.494, "PBE0": 0.495, "ωB97M-V": 0.496, "Hartree–Fock": 0.496, "MP2": 0.496, "CCSD(T)": 0.496}, {"member": "Na", "r²SCAN": 0.508, "LDA": 0.507, "PBE0": 0.508, "ωB97M-V": 0.508, "Hartree–Fock": 0.509, "MP2": 0.508, "CCSD(T)": 0.508}, {"member": "Mg", "r²SCAN": 0.52, "LDA": 0.519, "PBE0": 0.52, "ωB97M-V": 0.52, "Hartree–Fock": 0.521, "MP2": 0.52, "CCSD(T)": 0.52}, {"member": "Al", "r²SCAN": 0.532, "LDA": 0.53, "PBE0": 0.531, "ωB97M-V": 0.532, "Hartree–Fock": 0.532, "MP2": 0.532, "CCSD(T)": 0.532}, {"member": "Si", "r²SCAN": 0.544, "LDA": 0.543, "PBE0": 0.544, "ωB97M-V": 0.544, "Hartree–Fock": 0.545, "MP2": 0.544, "CCSD(T)": 0.544}, {"member": "P", "r²SCAN": 0.556, "LDA": 0.554, "PBE0": 0.556, "ωB97M-V": 0.556, "Hartree–Fock": 0.557, "MP2": 0.556, "CCSD(T)": 0.556}, {"member": "S", "r²SCAN": 0.567, "LDA": 0.565, "PBE0": 0.567, "ωB97M-V": 0.567, "Hartree–Fock": 0.568, "MP2": 0.567, "CCSD(T)": 0.567}, {"member": "Ar", "r²SCAN": 0.588, "LDA": 0.586, "PBE0": 0.588, "ωB97M-V": 0.588, "Hartree–Fock": 0.589, "MP2": 0.588, "CCSD(T)": 0.589}, {"member": "K", "r²SCAN": 0.595, "LDA": 0.593, "PBE0": 0.595, "ωB97M-V": 0.595, "Hartree–Fock": 0.597, "MP2": 0.596, "CCSD(T)": 0.596}, {"member": "Ca", "r²SCAN": 0.6, "LDA": 0.598, "PBE0": 0.6, "ωB97M-V": 0.6, "Hartree–Fock": 0.601, "MP2": 0.6, "CCSD(T)": 0.6}, {"member": "Sc", "r²SCAN": 0.603, "LDA": 0.601, "PBE0": 0.602, "ωB97M-V": 0.603, "Hartree–Fock": 0.604, "MP2": 0.603, "CCSD(T)": 0.603}, {"member": "Ti", "r²SCAN": 0.605, "LDA": 0.603, "PBE0": 0.604, "ωB97M-V": 0.605, "Hartree–Fock": 0.606, "MP2": 0.605, "CCSD(T)": 0.605}, {"member": "V", "r²SCAN": 0.606, "LDA": 0.605, "PBE0": 0.606, "ωB97M-V": 0.606, "Hartree–Fock": 0.607, "MP2": 0.606, "CCSD(T)": 0.606}, {"member": "Cr", "r²SCAN": 0.608, "LDA": 0.606, "PBE0": 0.608, "ωB97M-V": 0.608, "Hartree–Fock": 0.609, "MP2": 0.608, "CCSD(T)": 0.608}, {"member": "Mn", "r²SCAN": 0.609, "LDA": 0.608, "PBE0": 0.609, "ωB97M-V": 0.609, "Hartree–Fock": 0.61, "MP2": 0.61, "CCSD(T)": 0.61}, {"member": "Fe", "r²SCAN": 0.611, "LDA": 0.609, "PBE0": 0.611, "ωB97M-V": 0.611, "Hartree–Fock": 0.612}, {"member": "Co", "r²SCAN": 0.613, "LDA": 0.612, "PBE0": 0.613, "ωB97M-V": 0.613, "Hartree–Fock": 0.614}, {"member": "Ni", "r²SCAN": 0.616, "LDA": 0.615, "PBE0": 0.616, "ωB97M-V": 0.616, "Hartree–Fock": 0.617}, {"member": "Cu", "r²SCAN": 0.621, "LDA": 0.62, "PBE0": 0.621, "ωB97M-V": 0.621, "Hartree–Fock": 0.621}, {"member": "Zn", "r²SCAN": 0.627, "LDA": 0.626, "PBE0": 0.627, "ωB97M-V": 0.628, "Hartree–Fock": 0.628}, {"member": "Ga", "r²SCAN": 0.634, "LDA": 0.633, "PBE0": 0.634, "ωB97M-V": 0.634, "Hartree–Fock": 0.634}, {"member": "Ge", "r²SCAN": 0.641, "LDA": 0.64, "PBE0": 0.641, "ωB97M-V": 0.642, "Hartree–Fock": 0.642}, {"member": "As", "r²SCAN": 0.65, "LDA": 0.649, "PBE0": 0.65, "ωB97M-V": 0.65, "Hartree–Fock": 0.651}, {"member": "Se", "r²SCAN": 0.659, "LDA": 0.657, "PBE0": 0.658, "ωB97M-V": 0.659, "Hartree–Fock": 0.66, "MP2": 0.659, "CCSD(T)": 0.659}, {"member": "Br", "r²SCAN": 0.667, "LDA": 0.666, "PBE0": 0.667, "ωB97M-V": 0.667, "Hartree–Fock": 0.668, "MP2": 0.668, "CCSD(T)": 0.668}, {"member": "Kr", "r²SCAN": 0.676, "LDA": 0.674, "PBE0": 0.676, "ωB97M-V": 0.676, "Hartree–Fock": 0.677, "MP2": 0.676, "CCSD(T)": 0.677}, {"member": "Rb", "r²SCAN": 0.682, "LDA": 0.681, "PBE0": 0.682, "ωB97M-V": 0.683, "Hartree–Fock": 0.684, "MP2": 0.683, "CCSD(T)": 0.683}, {"member": "Sr", "r²SCAN": 0.688, "LDA": 0.686, "PBE0": 0.688, "ωB97M-V": 0.688, "Hartree–Fock": 0.689, "MP2": 0.688, "CCSD(T)": 0.689}, {"member": "Y", "r²SCAN": 0.692, "LDA": 0.69, "PBE0": 0.692, "ωB97M-V": 0.692, "Hartree–Fock": 0.693, "MP2": 0.692, "CCSD(T)": 0.692}, {"member": "Zr", "r²SCAN": 0.695, "LDA": 0.693, "PBE0": 0.695, "ωB97M-V": 0.695, "Hartree–Fock": 0.696}, {"member": "Nb", "r²SCAN": 0.698, "LDA": 0.696, "PBE0": 0.697, "ωB97M-V": 0.698, "Hartree–Fock": 0.699, "MP2": 0.698, "CCSD(T)": 0.698}, {"member": "Mo", "r²SCAN": 0.7, "LDA": 0.698, "PBE0": 0.699, "ωB97M-V": 0.7, "Hartree–Fock": 0.701, "MP2": 0.7, "CCSD(T)": 0.7}, {"member": "Tc", "r²SCAN": 0.701, "LDA": 0.699, "PBE0": 0.701, "ωB97M-V": 0.701, "Hartree–Fock": 0.703, "MP2": 0.701, "CCSD(T)": 0.701}, {"member": "Ru", "r²SCAN": 0.703, "LDA": 0.701, "PBE0": 0.702, "ωB97M-V": 0.703, "Hartree–Fock": 0.704}, {"member": "Rh", "r²SCAN": 0.705, "LDA": 0.703, "PBE0": 0.704, "ωB97M-V": 0.705, "Hartree–Fock": 0.706}, {"member": "Pd", "r²SCAN": 0.708, "LDA": 0.707, "PBE0": 0.708, "ωB97M-V": 0.709, "Hartree–Fock": 0.71}, {"member": "Ag", "r²SCAN": 0.713, "LDA": 0.711, "PBE0": 0.713, "ωB97M-V": 0.713, "Hartree–Fock": 0.714}, {"member": "Cd", "r²SCAN": 0.717, "LDA": 0.716, "PBE0": 0.717, "ωB97M-V": 0.718, "Hartree–Fock": 0.719}, {"member": "In", "r²SCAN": 0.721, "LDA": 0.719, "PBE0": 0.721, "ωB97M-V": 0.721, "Hartree–Fock": 0.723}, {"member": "Sn", "r²SCAN": 0.724, "LDA": 0.723, "PBE0": 0.724, "ωB97M-V": 0.725, "Hartree–Fock": 0.727}, {"member": "Sb", "r²SCAN": 0.728, "LDA": 0.726, "PBE0": 0.728, "ωB97M-V": 0.729, "Hartree–Fock": 0.731}, {"member": "Te", "r²SCAN": 0.732, "LDA": 0.73, "PBE0": 0.732, "ωB97M-V": 0.732, "Hartree–Fock": 0.734}, {"member": "I", "r²SCAN": 0.735, "LDA": 0.733, "PBE0": 0.735, "ωB97M-V": 0.736, "Hartree–Fock": 0.738}, {"member": "Xe", "r²SCAN": 0.738, "LDA": 0.736, "PBE0": 0.738, "ωB97M-V": 0.739, "Hartree–Fock": 0.742, "MP2": 0.74, "CCSD(T)": 0.74}, {"member": "Cs", "r²SCAN": 0.739, "LDA": 0.737, "PBE0": 0.739, "ωB97M-V": 0.74, "Hartree–Fock": 0.743, "MP2": 0.741, "CCSD(T)": 0.741}, {"member": "Ba", "r²SCAN": 0.738, "LDA": 0.736, "PBE0": 0.738, "ωB97M-V": 0.739, "Hartree–Fock": 0.743, "MP2": 0.74, "CCSD(T)": 0.741}, {"member": "La", "r²SCAN": 0.735, "LDA": 0.733, "PBE0": 0.735, "ωB97M-V": 0.736, "Hartree–Fock": 0.74, "MP2": 0.737, "CCSD(T)": 0.738}, {"member": "Lu", "r²SCAN": 0.727, "LDA": 0.726, "PBE0": 0.727, "ωB97M-V": 0.728, "Hartree–Fock": 0.728}, {"member": "Hf", "r²SCAN": 0.731, "LDA": 0.73, "PBE0": 0.731, "ωB97M-V": 0.731, "Hartree–Fock": 0.732}, {"member": "Ta", "r²SCAN": 0.734, "LDA": 0.733, "PBE0": 0.734, "ωB97M-V": 0.734, "Hartree–Fock": 0.735}, {"member": "W", "r²SCAN": 0.738, "LDA": 0.736, "PBE0": 0.737, "ωB97M-V": 0.738, "Hartree–Fock": 0.739}, {"member": "Re", "r²SCAN": 0.741, "LDA": 0.74, "PBE0": 0.741, "ωB97M-V": 0.741, "Hartree–Fock": 0.742}, {"member": "Os", "r²SCAN": 0.744, "LDA": 0.743, "PBE0": 0.744, "ωB97M-V": 0.744, "Hartree–Fock": 0.745}, {"member": "Ir", "r²SCAN": 0.748, "LDA": 0.746, "PBE0": 0.748, "ωB97M-V": 0.748, "Hartree–Fock": 0.749}, {"member": "Pt", "r²SCAN": 0.753, "LDA": 0.751, "PBE0": 0.753, "ωB97M-V": 0.753, "Hartree–Fock": 0.754}, {"member": "Au", "r²SCAN": 0.758, "LDA": 0.757, "PBE0": 0.758, "ωB97M-V": 0.759, "Hartree–Fock": 0.76}, {"member": "Hg", "r²SCAN": 0.764, "LDA": 0.762, "PBE0": 0.764, "ωB97M-V": 0.764, "Hartree–Fock": 0.766}, {"member": "Tl", "r²SCAN": 0.768, "LDA": 0.767, "PBE0": 0.768, "ωB97M-V": 0.768, "Hartree–Fock": 0.77}, {"member": "Pb", "r²SCAN": 0.773, "LDA": 0.771, "PBE0": 0.773, "ωB97M-V": 0.773, "Hartree–Fock": 0.775}, {"member": "Bi", "r²SCAN": 0.778, "LDA": 0.776, "PBE0": 0.777, "ωB97M-V": 0.778, "Hartree–Fock": 0.78}], "agreement": {"margin": 0.005, "all methods but Hartree–Fock": {"on_each_member's_sign": {"agree": 69, "disagree": 0}, "on_each_pair's_order": {"agree": 2250, "disagree": 0, "too_close_to_tell": 96}}, "all methods": {"on_each_member's_sign": {"agree": 69, "disagree": 0}, "on_each_pair's_order": {"agree": 2247, "disagree": 0, "too_close_to_tell": 99}}, "LDA against r²SCAN": {"on_each_member's_sign": {"agree": 69, "disagree": 0}, "on_each_pair's_order": {"agree": 2257, "disagree": 0, "too_close_to_tell": 89}, "mean_difference": -0.00146, "mean_absolute_difference_as_percent_of_the_mean_size": 0.2, "mean_absolute_difference_in_changes_between_members_as_percent_of_their_mean_size": 0.5}, "PBE0 against r²SCAN": {"on_each_member's_sign": {"agree": 69, "disagree": 0}, "on_each_pair's_order": {"agree": 2257, "disagree": 0, "too_close_to_tell": 89}, "mean_difference": -0.000174, "mean_absolute_difference_as_percent_of_the_mean_size": 0.0, "mean_absolute_difference_in_changes_between_members_as_percent_of_their_mean_size": 0.2}, "ωB97M-V against r²SCAN": {"on_each_member's_sign": {"agree": 69, "disagree": 0}, "on_each_pair's_order": {"agree": 2252, "disagree": 0, "too_close_to_tell": 94}, "mean_difference": 0.000217, "mean_absolute_difference_as_percent_of_the_mean_size": 0.0, "mean_absolute_difference_in_changes_between_members_as_percent_of_their_mean_size": 0.3}, "MP2 against r²SCAN": {"on_each_member's_sign": {"agree": 37, "disagree": 0}, "on_each_pair's_order": {"agree": 643, "disagree": 0, "too_close_to_tell": 23}, "mean_difference": 0.000351, "mean_absolute_difference_as_percent_of_the_mean_size": 0.1, "mean_absolute_difference_in_changes_between_members_as_percent_of_their_mean_size": 0.4}, "CCSD(T) against r²SCAN": {"on_each_member's_sign": {"agree": 37, "disagree": 0}, "on_each_pair's_order": {"agree": 644, "disagree": 0, "too_close_to_tell": 22}, "mean_difference": 0.000486, "mean_absolute_difference_as_percent_of_the_mean_size": 0.1, "mean_absolute_difference_in_changes_between_members_as_percent_of_their_mean_size": 0.5}, "Hartree–Fock against r²SCAN": {"on_each_member's_sign": {"agree": 69, "disagree": 0}, "on_each_pair's_order": {"agree": 2249, "disagree": 0, "too_close_to_tell": 97}, "mean_difference": 0.00133, "mean_absolute_difference_as_percent_of_the_mean_size": 0.2, "mean_absolute_difference_in_changes_between_members_as_percent_of_their_mean_size": 0.7}}}]}